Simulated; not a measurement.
{"formula": "Na3TbHo2S6", "space_group": "C2/m", "property": "relaxed structure and formation energy", "method": {"name": "r²SCAN", "program": "our DFT code", "known_error": "On compounds of trivalent lanthanides with 4f in the core in our tests, it missed measured volumes by 1.5% and five formation enthalpies by 0.1 eV per atom on average. Its competing phases and elements may have used any of our builds. Put on one zero, their energies agreed within 0.13 meV per atom in nine of ten, but about one magnetic run in fifty ended in another state."}, "notes": ["A learned potential took the relaxation's first steps, and DFT finished it. No distortion of lower symmetry was looked for, except any that an order of spins or orbitals brings, so the crystal may be unstable against one.", "The hull is built from a list of measured and predicted phases of these elements, in the same method. Most of those were relaxed by a learned potential and then loosely by DFT, which in a few left the potential's cell as it was.", "A label such as Na1 counts that element's sites, in the structure's order.", "The formation energy is relative to bcc Na, hcp Tb (taken without spin, though weak 5d moments would lower that metal by about 20 meV per atom in r²SCAN with 4f frozen), hcp Ho (taken without spin, though weak 5d moments would lower that metal by about 20 meV per atom in r²SCAN with 4f frozen) and orthorhombic S₈.", "Our list of phases has no other structure of this formula, so none was compared.", "Tb and Ho are calculated as trivalent, with their 4f electrons held in the core, so those moments and levels are left out. Their PAW files are pslibrary's, regenerated with an added f projector that was set by agreement with VASP.", "Holding 4f in the core leaves false steps in formation energy from one lanthanide to the next. The energy above the hull mostly cancels these steps. A frozen 4f shell overstates the lanthanides' contraction. In our r²SCAN tests against measured cells, insulators' volumes were typically 2% too large with Pr or Nd and 1 to 2% too small with Dy to Tm, against 0.5% too large with Y, La or Lu.", "The gap in r²SCAN is usually too narrow, but the 4f levels that are left out, above all Pr's and Tb's, can really lie inside a wide gap, and make the real one narrower still."], "structure": {"cell": {"a": 6.865, "b": 11.89, "c": 6.998, "beta": 109.09}, "sites": [["Na", "2a", 0, 0, 0], ["Na", "4g", 0, 0.3334, 0], ["Tb", "2d", 0, 0.5, 0.5], ["Ho", "4h", 0, 0.1667, 0.5], ["S", "4i", 0.2403, 0, 0.7281], ["S", "8j", 0.2439, 0.3321, 0.7278]], "relaxed_in": "r²SCAN", "before_relaxation": {"source": "a calculated one from the Alexandria database", "space_group": "C2/m", "cell": {"a": 6.892, "b": 11.938, "c": 7.065, "beta": 108.97}, "sites": [["Na", "2a", 0, 0, 0], ["Na", "4g", 0, 0.3334, 0], ["Tb", "2d", 0, 0.5, 0.5], ["Ho", "4h", 0, 0.1667, 0.5], ["S", "4i", 0.2399, 0, 0.7265], ["S", "8j", 0.2432, 0.3322, 0.7263]]}}, "values": {"formation_energy_eV_per_atom": -2.149, "energy_above_hull_meV_per_atom": 0, "band_gap_eV": 2.67, "gap_is_direct": false, "least_direct_gap_eV": 3.03, "density_g_per_cm3": 4.61, "volume_Å3_per_atom": 22.49, "magnetic_order_without_4f_moments": "none", "dimensions_of_bonding": 3, "is_polar": false, "nearest_neighbours_Å": {"Ho–S": 2.73, "Tb–S": 2.75, "Na–S": 2.9}, "neighbours": {"Na1": "6 S (2 at 2.90 and 4 at 2.92 Å) [NaS₆ octahedron, angles 86 to 94°]", "Na2": "6 S (2 at 2.90 and 4 at 2.92 Å) [NaS₆ octahedron, angles 86 to 94°]", "Tb": "6 S at 2.75 Å [TbS₆ octahedron]", "Ho": "6 S at 2.73 Å [HoS₆ octahedron]", "S1": "2 Ho at 2.73 Å, 1 Tb at 2.75 Å and 3 Na (1 at 2.90 and 2 at 2.92 Å)", "S2": "2 Ho at 2.73 Å, 1 Tb at 2.75 Å and 3 Na (1 at 2.90 and 2 at 2.92 Å)"}, "shortest_distances_of_other_pairs_Å": {"Na–Na": 3.96, "Tb–Ho": 3.96, "Ho–Ho": 3.96}, "lowest_mixture_of_other_formulas": [{"formula": "NaHoS2", "space_group": "R-3m", "share_of_atoms": 0.667, "formation_energy_eV_per_atom": -2.152, "structure_is_from": "the Materials Project"}, {"formula": "NaTbS2", "space_group": "R-3m", "share_of_atoms": 0.333, "formation_energy_eV_per_atom": -2.143, "structure_is_from": "the Materials Project"}], "energy_above_that_mixture_meV_per_atom": 0}, "notes_on_the_results": {"notes": ["Through its 6 S, each Na shares edges with 6 Na, 2 Tb and 4 Ho, and corners with 2 Tb and 4 Ho. Through its 6 S, Tb shares edges with 6 Na and 6 Ho, and corners with 6 Na. Through its 6 S, Ho shares edges with 6 Na, 3 Tb and 3 Ho, and corners with 6 Na.", "No moments survive from a start with parallel spins.", "The band gap is indirect, from Γ to the zone-boundary point k = (0, 1, 0). The least direct gap lies at a point near k = (0, 0.85, 0). Here k is in the reciprocal axes of the conventional cell."]}, "run_times": {"relaxation_and_ground_state": ["The learned potential PET-OMat, first guess at the structure, which DFT may not use (12 atoms): 6 s on 4 vCPUs (Intel Xeon).", "Our DFT code, r²SCAN single point, 2 runs (12 atoms): 16 s (36 k-points, spin-polarised) and 27 s (160 k-points) on 4 vCPUs (Intel Xeon).", "Our DFT code, r²SCAN relaxation (12 atoms, 36 k-points, 5 steps): 16 s on 4 vCPUs (Intel Xeon).", "Our DFT code, r²SCAN single point with band energies (12 atoms, 32 k-points, bands at 64 k-points): 8 s on 16 vCPUs (Intel Xeon).", "Our DFT code, r²SCAN single point with band energies, 2 runs (12 atoms, 32 k-points): 10 s (bands at 18 k-points) and 14 s (bands at 8 k-points) on 4 vCPUs (Intel Xeon).", "Together these used 8.1 vCPU-minutes."]}}